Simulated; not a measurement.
{"material": "amorphous La₂O₃", "defect": "Cl in place of O", "method": "These results are calculated by density functional theory, in the hybrid HSE06 unless a key names another functional. The film is modelled by 6 periodic cells, with no surface, which were chosen from 9 for a low energy and a wide gap. First the learned potential PET-MAD-S 1.6 quenched them from the melt at about 400 K/ps, with springs to keep hot anions from pairing. r²SCAN then aged each by keeping whichever of over 100 local disturbances lowered it, and r²SCAN+rVV10 relaxed it to zero stress. Plain r²SCAN then relaxed its atoms once more. Each site is a random O atom of a cell. The film only relaxes about the defect, and isn't melted or annealed with it, so an impurity that was there during growth may be bonded otherwise. Our plane-wave PAW DFT code relaxed each charge at fixed volume and spin, first in r²SCAN (500 eV) from distorted starts and from the neighbouring charges' structures, and then in HSE06 (450 eV) from the best of those, at Γ. Spin–orbit coupling and zero-point motion are left out. Charged cells have Kumagai and Oba's correction, and vertical levels that of Gake et al., both in our own code, with the film's dielectric constants from perturbation theory in r²SCAN, at Γ in one to three of its cells.", "known_error": "In our tests, mostly on vacancies, H and main-group guests in oxides and nitrides, a site's thermodynamic level in HSE06 moved by 0.05 eV in VASP at the same structures (root mean square), by 0.2 in a cell four times as large, and by 0.2 with 60% more starts, which moved a mean of six sites by 0.1. Most hardly moved, and a few by 1 eV or more. Those starts moved HSE06's vertical levels by 0.4 eV, and formation energies in both HSE06 and r²SCAN by 0.2, apart from two sites in Si₃N₄. Where we compared them, HSE06's gaps of such cells lay from about 1.5 eV under measured ones (SiO₂ and AlN) to about 1 over (Nb₂O₅), so whether a level near an edge is in a real film's gap isn't settled.", "check_against_measurements": "In HSE06, eleven vertical levels in amorphous oxides were 0.9 eV from measured absorption, photoemission and detrapping energies (root mean square), which misses our bar of 0.6, though an absorption also has the attraction that these leave out. The error in a change was 1.2 eV, against 2.1 for predicting none. HSE06's thermodynamic levels in two silicate glasses failed against redox potentials in melts: under 80% of pairs were in order, and changes were worse than predicting none. A melt compensates each charge and these cells don't, and the errors follow the defect's charge, by about 1 eV for each unit.", "definitions": "A level is the Fermi level at which two relaxed charges are equal in energy, whatever barrier lies between them. A vertical level keeps the atoms of its first charge, and has no attraction between electron and hole. Each method's edges are its own highest filled and lowest empty levels of the same cell with nothing added. They can be tail states, and they and the film's own traps can lie on the miscoordinated atoms that a fast quench leaves. U is the level at which a charge gains an electron less that at which it loses one. It is given only at sites where every carrier is on or beside the defect, so its mean needn't be the difference of the mean levels. A carrier counts as spread if under about half of it lies in a sphere of 15 atoms' volume. So small a cell can't hold a shallow, hydrogen-like state. A state with no unpaired electron is spin-restricted. Each method has its own state of each charge, which is the lowest that it found, except that one with a spread carrier has to be 0.7 eV lower to count, and one with a carrier trapped elsewhere 0.5 eV. Charges that weren't tried can be lower, as the film itself can trap further carriers. A bond is any contact within 0.45 Å of the covalent radii's sum that no third atom bridges at over 80°. Formation energies have the Fermi level at the method's own valence edge, and exchange atoms with Cl₂ molecules and O₂ molecules. They leave out what the glass itself gained, where undoing the defect shows a gain. An atom's spin or share is that in its Voronoi cell.", "charges_tried": ["+1", "0", "−1"], "site": "5 of 6", "place_angstrom": [1.36, 10.24, 11.85], "bonds_of_the_O_that_was_there_in_r2scan": "La at 2.28, La at 2.37, La at 2.51, La at 2.55 Å", "the_host_cells_atoms_by_number_of_bonds_in_r2scan": {"La": {"5": 8, "6": 17, "7": 15, "8": 2}, "O": {"3": 3, "4": 47, "5": 12, "6": 1}}, "structure_before_relaxing_made_from_the_r2scan_host": {"lattice_angstrom": [[12.421, 0.421, 0.186], [0.425, 12.312, 0.241], [0.185, 0.238, 12.143]], "positions_angstrom": {"La1": [4.16, 7.69, 5.84], "La2": [9.65, 11.9, 9.86], "La3": [10.95, 7.91, 4.19], "La4": [7.41, 8.99, 4.88], "La5": [1.46, 9.87, 4.12], "La6": [0.98, 8.54, 7.6], "La7": [1.62, 6.64, 2.17], "La8": [3.49, 9.17, 10.96], "La9": [10.35, 8.55, 9.67], "La10": [2.48, 11.75, 0.96], "La11": [3.89, 10.97, 7.68], "La12": [0.43, 1.17, 6.45], "La13": [2.88, 1.97, 9.9], "La14": [11.09, 0.85, 3.43], "La15": [5.96, 11.67, 10.76], "La16": [8.38, 11.49, 2.75], "La17": [4.83, 6.02, 12.04], "La18": [8.47, 5.75, 6.68], "La19": [6.52, 2.39, 9.13], "La20": [6.88, 8.6, 8.55], "La21": [10.77, 6.17, 0.32], "La22": [4.8, 8.68, 2.32], "La23": [4.47, 5.54, 8.35], "La24": [11.04, 4.44, 4.1], "La25": [4.81, 12.5, 3.65], "La26": [1.34, 4.95, 6.2], "La27": [11.62, 10.38, 1.04], "La28": [1.58, 5.58, 10.2], "La29": [1.01, 11.6, 9.94], "La30": [7.2, 2.44, 3.92], "La31": [7.65, 8.65, 12.23], "La32": [7.83, 6.08, 2.73], "La33": [10.48, 10.85, 6.29], "La34": [9.29, 2.31, 6.63], "La35": [1.57, 3.12, 1.08], "La36": [8.09, 5.39, 10.48], "La37": [11.13, 4.41, 8.86], "La38": [4.08, 2.4, 6.28], "La39": [5.24, 2.47, 0.69], "La40": [7.07, 12.0, 6.69], "La41": [11.02, 2.14, 12.18], "La42": [4.62, 4.96, 3.65], "O43": [3.0, 7.71, 3.79], "O44": [6.21, 4.19, 10.94], "O45": [0.93, 1.55, 11.61], "O46": [8.65, 6.51, 12.48], "O47": [6.22, 6.57, 7.38], "O48": [10.91, 5.13, 6.61], "O49": [0.17, 11.58, 5.33], "O50": [8.94, 6.93, 8.77], "O51": [10.26, 6.12, 2.58], "O52": [5.58, 9.43, 6.55], "O53": [8.47, 3.92, 8.38], "O54": [4.4, 3.28, 8.46], "O55": [2.92, 3.92, 11.28], "O56": [3.86, 4.99, 5.91], "O57": [12.84, 6.0, 4.26], "O58": [6.54, 7.21, 10.6], "O59": [2.16, 9.82, 9.03], "O60": [6.74, 2.1, 6.32], "O61": [6.37, 0.97, 2.03], "O62": [1.81, 2.81, 5.64], "O63": [5.86, 7.16, 4.21], "O64": [5.23, 9.75, 0.22], "O65": [5.13, 9.86, 9.39], "O66": [8.86, 0.67, 4.42], "O67": [4.46, 12.48, 5.9], "O68": [12.52, 8.84, 2.68], "O69": [11.47, 10.37, 8.65], "O70": [3.43, 11.86, 10.85], "O71": [0.65, 5.27, 0.39], "O72": [5.96, 6.87, 1.39], "O73": [3.56, 6.82, 10.21], "O74": [2.58, 9.47, 6.21], "O75": [9.76, 10.01, 4.17], "O76": [1.96, 0.55, 8.1], "O77": [4.83, 2.62, 4.08], "O78": [1.05, 4.01, 8.54], "O79": [11.15, 2.11, 8.19], "O80": [6.52, 4.14, 2.39], "O81": [6.75, 11.35, 4.43], "O82": [8.04, 13.15, 10.68], "O83": [10.39, 4.28, 11.19], "O84": [0.61, 11.32, 2.32], "O85": [4.95, 1.61, 10.93], "O86": [12.11, 9.07, 5.85], "O87": [11.63, 2.87, 2.13], "O88": [8.2, 9.97, 10.22], "O89": [8.64, 4.17, 4.69], "O90": [7.45, 9.22, 2.36], "O91": [10.29, 12.47, 1.75], "O92": [10.29, 8.6, -0.15], "O93": [3.28, 4.7, 1.86], "O94": [2.38, 6.64, 7.57], "O95": [11.16, 2.42, 5.19], "O96": [3.21, 1.4, 1.52], "O97": [11.44, 12.35, 11.29], "O98": [5.79, 12.6, 8.54], "O99": [9.22, 12.53, 7.67], "O100": [3.27, 7.61, 0.82], "O101": [3.46, 10.71, 2.91], "O102": [8.82, 7.14, 4.86], "O103": [11.84, 6.82, 9.96], "O104": [8.43, 9.8, 6.94], "Cl105": [1.36, 10.24, 11.85]}}, "gap_in_hse06_ev": 4.7, "gap_in_r2scan_ev": 3.69, "levels": [{"charges": "+1/0", "above_valence_edge_in_hse06_ev": 3.94, "below_conduction_edge_in_hse06_ev": 0.76, "above_valence_edge_in_r2scan_ev": 3.12, "notes_on_hse06": ["Here a carrier lies mainly on the film's atoms beyond the defect's first neighbours at charge 0, in a trap that the film has anyway or that the defect made."]}, {"charges": "0/−1", "above_valence_edge_in_hse06_ev": 4.38, "below_conduction_edge_in_hse06_ev": 0.32, "above_valence_edge_in_r2scan_ev": 3.59, "notes_on_hse06": ["Here a carrier lies mainly on the film's atoms beyond the defect's first neighbours at charge 0 and −1, in a trap that the film has anyway or that the defect made."]}], "gained_by_the_glass_itself_in_hse06_ev": 0.66, "gained_by_the_glass_itself_in_r2scan_ev": 0.66, "states_in_hse06": [{"charge": "+1", "unpaired_electrons": 0, "lowest_of_the_charges_tried_at_fermi_levels": "below 3.94 eV", "formation_energy_in_hse06_ev": -2.62, "formation_energy_in_r2scan_ev": -1.92, "correction_included_in_hse06_ev": 0.15, "bonds_of_the_added_Cl": "La at 2.98, La at 3.03, La at 3.06, La at 3.13, La at 3.29, La at 3.53 Å", "unpaired_electrons_tried_in_either_method": [0], "starts": {"HSE06": 1, "r²SCAN": 11}, "largest_force_ev_per_angstrom": 0.025, "relaxed_positions_of_atoms_that_moved_over_0.15_angstrom": {"La1": [4.16, 7.64, 5.67], "La2": [9.39, 11.78, 10.37], "La5": [1.59, 9.95, 4.01], "La8": [3.15, 9.06, 10.85], "La9": [10.35, 8.26, 9.4], "La10": [2.78, 11.84, 0.85], "La11": [3.79, 10.88, 7.51], "La12": [0.78, 1.08, 6.27], "La13": [2.7, 2.23, 9.78], "La14": [11.22, 0.93, 3.52], "La15": [5.82, 11.48, 10.56], "La16": [8.48, 11.42, 2.57], "La17": [4.79, 5.88, 11.93], "La18": [8.37, 5.65, 6.61], "La19": [6.74, 2.31, 8.96], "La20": [6.73, 8.51, 8.45], "La21": [10.8, 5.72, 0.48], "La22": [4.75, 8.66, 2.11], "La27": [11.78, 10.71, 1.05], "La29": [0.61, 11.61, 9.58], "La31": [8.03, 8.84, 12.35], "La32": [7.64, 6.09, 2.91], "La34": [9.54, 2.26, 6.68], "La35": [1.75, 3.1, 1.11], "La37": [11.29, 4.3, 8.76], "La38": [4.19, 2.32, 6.38], "La39": [5.5, 1.93, 0.33], "La40": [7.29, 12.03, 6.81], "La41": [11.19, 2.23, 12.25], "La42": [4.53, 4.68, 3.66], "O43": [2.97, 7.83, 3.61], "O44": [6.46, 3.87, 11.08], "O45": [1.07, 1.75, 11.59], "O46": [9.44, 7.21, 11.39], "O47": [6.13, 6.65, 7.07], "O48": [10.73, 4.88, 6.64], "O50": [8.74, 6.94, 8.55], "O51": [10.02, 6.18, 2.51], "O54": [4.61, 3.28, 8.52], "O55": [3.07, 4.06, 11.29], "O58": [6.15, 6.59, 9.99], "O59": [2.0, 9.89, 8.88], "O61": [6.54, 0.92, 2.08], "O62": [1.96, 2.9, 5.76], "O63": [5.79, 7.14, 3.95], "O64": [4.42, 10.12, 0.1], "O65": [4.87, 9.72, 9.35], "O66": [9.16, 0.67, 4.96], "O67": [3.75, 12.56, 5.79], "O68": [12.53, 9.03, 2.72], "O69": [11.28, 10.44, 8.78], "O70": [1.54, 10.78, 11.61], "O71": [0.61, 5.12, 0.41], "O72": [6.36, 6.87, 0.96], "O73": [3.37, 6.75, 10.17], "O76": [1.96, 0.48, 8.29], "O77": [4.95, 2.47, 4.24], "O78": [1.24, 3.95, 8.66], "O79": [11.47, 2.01, 8.08], "O80": [6.52, 4.14, 2.6], "O81": [6.89, 11.55, 4.57], "O82": [7.54, 13.12, 11.07], "O84": [0.78, 11.55, 2.28], "O85": [4.13, 0.94, 11.13], "O86": [11.88, 9.02, 5.97], "O87": [11.63, 3.11, 2.12], "O88": [7.86, 9.92, 10.27], "O90": [7.14, 9.4, 2.37], "O91": [10.4, 12.71, 1.9], "O92": [9.43, 10.25, 0.54], "O93": [3.13, 4.82, 1.94], "O94": [2.54, 6.71, 7.38], "O95": [11.46, 2.51, 5.16], "O96": [3.4, 1.44, 1.68], "O97": [11.37, 12.54, 11.31], "O98": [5.67, 12.55, 8.39], "O99": [8.95, 12.89, 8.34], "O100": [3.31, 7.46, 0.69], "O103": [12.02, 6.81, 9.0], "Cl105": [0.07, 8.08, 11.4]}}, {"charge": "0", "unpaired_electrons": 1, "carriers": "some trapped elsewhere in the film", "lowest_of_the_charges_tried_at_fermi_levels": "above 3.94 eV and below 4.38 eV", "formation_energy_in_hse06_ev": 1.31, "formation_energy_in_r2scan_ev": 1.21, "bonds_of_the_added_Cl": "La at 3.00, La at 3.01, La at 3.08, La at 3.19, La at 3.25, La at 3.52 Å", "atoms_with_most_spin": [{"atom": "La21", "spin": 0.2, "from_the_added_atom_angstrom": 3.2, "bonds": "O at 2.25, O at 2.28, O at 2.33, O at 2.36, Cl at 3.19 Å"}, {"atom": "La32", "spin": 0.1, "from_the_added_atom_angstrom": 6.2, "bonds": "O at 2.26, O at 2.43, O at 2.45, O at 2.52, O at 2.56, O at 2.71 Å"}], "unpaired_electrons_tried_in_either_method": [1], "starts": {"HSE06": 3, "r²SCAN": 20}, "largest_force_ev_per_angstrom": 0.032, "relaxed_positions_of_atoms_that_moved_over_0.15_angstrom": {"La1": [4.18, 7.66, 5.67], "La2": [9.4, 11.78, 10.37], "La5": [1.61, 9.95, 4.01], "La8": [3.13, 9.07, 10.85], "La9": [10.36, 8.25, 9.36], "La10": [2.79, 11.85, 0.85], "La11": [3.79, 10.9, 7.51], "La12": [0.78, 1.09, 6.26], "La13": [2.7, 2.24, 9.78], "La14": [11.24, 0.93, 3.52], "La15": [5.82, 11.48, 10.56], "La16": [8.48, 11.43, 2.57], "La17": [4.76, 5.9, 11.94], "La18": [8.35, 5.65, 6.6], "La19": [6.73, 2.31, 8.96], "La20": [6.73, 8.52, 8.46], "La21": [10.72, 5.71, 0.48], "La22": [4.76, 8.64, 2.1], "La27": [11.78, 10.73, 1.05], "La28": [1.41, 5.62, 10.3], "La29": [0.59, 11.66, 9.59], "La31": [8.04, 8.85, 12.36], "La32": [7.69, 6.03, 2.87], "La34": [9.53, 2.26, 6.67], "La35": [1.73, 3.09, 1.13], "La37": [11.31, 4.29, 8.71], "La39": [5.52, 1.95, 0.32], "La40": [7.29, 12.04, 6.79], "La41": [11.17, 2.28, 12.27], "La42": [4.5, 4.72, 3.67], "O43": [2.97, 7.82, 3.61], "O44": [6.41, 3.85, 11.0], "O45": [1.07, 1.75, 11.59], "O46": [9.46, 7.25, 11.35], "O47": [6.1, 6.66, 7.09], "O48": [10.68, 4.89, 6.58], "O50": [8.72, 6.94, 8.54], "O51": [10.1, 6.31, 2.56], "O54": [4.59, 3.27, 8.51], "O55": [3.05, 4.08, 11.28], "O58": [6.13, 6.6, 10.01], "O59": [1.99, 9.93, 8.88], "O61": [6.53, 0.91, 2.07], "O62": [1.94, 2.91, 5.72], "O63": [5.8, 7.12, 3.94], "O64": [4.4, 10.13, 0.09], "O65": [4.86, 9.72, 9.35], "O66": [9.15, 0.67, 4.96], "O67": [3.74, 12.57, 5.79], "O68": [12.53, 9.05, 2.75], "O69": [11.23, 10.49, 8.83], "O70": [1.53, 10.81, 11.61], "O71": [0.56, 5.11, 0.45], "O72": [6.31, 6.91, 0.95], "O73": [3.31, 6.75, 10.17], "O76": [1.96, 0.51, 8.29], "O77": [4.94, 2.47, 4.23], "O78": [1.27, 3.97, 8.62], "O79": [11.47, 1.98, 8.06], "O80": [6.43, 4.16, 2.61], "O81": [6.88, 11.55, 4.57], "O82": [7.54, 13.12, 11.06], "O83": [10.68, 4.28, 10.98], "O84": [0.81, 11.53, 2.29], "O85": [4.14, 0.95, 11.13], "O86": [11.84, 9.02, 6.05], "O87": [11.78, 3.02, 2.17], "O88": [7.84, 9.93, 10.29], "O90": [7.13, 9.43, 2.36], "O91": [10.43, 12.67, 1.92], "O92": [9.43, 10.27, 0.53], "O93": [3.11, 4.84, 1.93], "O94": [2.58, 6.74, 7.33], "O95": [11.43, 2.51, 5.18], "O96": [3.41, 1.44, 1.67], "O97": [11.36, 12.59, 11.32], "O98": [5.67, 12.54, 8.38], "O99": [8.95, 12.88, 8.33], "O100": [3.28, 7.47, 0.68], "O103": [12.07, 6.86, 8.93], "Cl105": [0.07, 8.09, 11.38]}}, {"charge": "−1", "unpaired_electrons": 0, "carriers": "some trapped elsewhere in the film", "lowest_of_the_charges_tried_at_fermi_levels": "above 4.38 eV", "formation_energy_in_hse06_ev": 5.69, "formation_energy_in_r2scan_ev": 4.8, "correction_included_in_hse06_ev": 0.01, "bonds_of_the_added_Cl": "La at 3.00, La at 3.00, La at 3.11, La at 3.21, La at 3.23, La at 3.54 Å", "trapped_pairs": [{"what": "a pair of electrons", "mainly_on": [{"atom": "La21", "share": 0.16, "from_the_added_atom_angstrom": 3.2, "bonds": "O at 2.25, O at 2.31, O at 2.33, O at 2.35, Cl at 3.23 Å"}]}], "other_minima": [{"uncorrected_energy_over_this_in_hse06_ev": 0.0, "unpaired_electrons": 2, "carriers": "some away from the defect"}, {"uncorrected_energy_over_this_in_hse06_ev": 0.04, "unpaired_electrons": 2}], "unpaired_electrons_tried_in_either_method": [0, 2], "starts": {"HSE06": 3, "r²SCAN": 31}, "largest_force_ev_per_angstrom": 0.039, "relaxed_positions_of_atoms_that_moved_over_0.15_angstrom": {"La1": [4.19, 7.66, 5.68], "La2": [9.41, 11.78, 10.38], "La5": [1.64, 9.95, 4.0], "La8": [3.12, 9.08, 10.85], "La9": [10.37, 8.24, 9.32], "La10": [2.8, 11.86, 0.85], "La11": [3.79, 10.91, 7.52], "La12": [0.79, 1.07, 6.26], "La13": [2.72, 2.25, 9.8], "La14": [11.25, 0.9, 3.54], "La15": [5.82, 11.48, 10.56], "La16": [8.5, 11.42, 2.58], "La17": [4.72, 5.91, 11.95], "La18": [8.37, 5.63, 6.6], "La19": [6.74, 2.31, 8.95], "La20": [6.73, 8.51, 8.46], "La21": [10.69, 5.73, 0.48], "La22": [4.77, 8.63, 2.11], "La27": [11.79, 10.73, 1.06], "La28": [1.37, 5.59, 10.34], "La29": [0.59, 11.69, 9.6], "La31": [8.04, 8.83, 12.35], "La32": [7.72, 6.0, 2.87], "La34": [9.53, 2.24, 6.68], "La35": [1.75, 3.08, 1.15], "La37": [11.32, 4.26, 8.7], "La39": [5.58, 1.95, 0.31], "La40": [7.3, 12.04, 6.79], "La41": [11.16, 2.3, 12.33], "La42": [4.49, 4.74, 3.69], "O43": [2.98, 7.81, 3.62], "O44": [6.36, 3.85, 10.93], "O45": [1.11, 1.74, 11.6], "O46": [9.47, 7.28, 11.31], "O47": [6.08, 6.65, 7.11], "O48": [10.69, 4.9, 6.57], "O50": [8.71, 6.94, 8.54], "O51": [10.14, 6.33, 2.59], "O54": [4.59, 3.26, 8.5], "O55": [3.04, 4.09, 11.28], "O58": [6.12, 6.62, 10.03], "O59": [1.98, 9.95, 8.88], "O61": [6.53, 0.89, 2.09], "O62": [1.93, 2.91, 5.72], "O63": [5.8, 7.14, 3.94], "O64": [4.4, 10.13, 0.09], "O65": [4.85, 9.72, 9.35], "O66": [9.15, 0.65, 4.99], "O67": [3.73, 12.57, 5.78], "O68": [12.54, 9.05, 2.78], "O69": [11.2, 10.52, 8.88], "O70": [1.54, 10.82, 11.61], "O71": [0.55, 5.1, 0.51], "O72": [6.27, 6.92, 0.95], "O73": [3.27, 6.75, 10.17], "O76": [1.97, 0.51, 8.29], "O77": [4.94, 2.47, 4.23], "O78": [1.28, 3.97, 8.62], "O79": [11.49, 1.94, 8.07], "O80": [6.42, 4.18, 2.66], "O81": [6.88, 11.52, 4.57], "O82": [7.54, 13.12, 11.06], "O83": [10.88, 4.3, 10.97], "O84": [0.84, 11.51, 2.3], "O85": [4.17, 0.96, 11.13], "O86": [11.78, 8.96, 6.15], "O87": [11.89, 2.94, 2.23], "O88": [7.82, 9.94, 10.29], "O90": [7.14, 9.43, 2.35], "O91": [10.47, 12.6, 1.94], "O92": [9.43, 10.26, 0.53], "O93": [3.14, 4.85, 1.93], "O94": [2.6, 6.74, 7.32], "O95": [11.42, 2.49, 5.2], "O96": [3.45, 1.44, 1.67], "O97": [11.36, 12.62, 11.34], "O98": [5.68, 12.52, 8.38], "O99": [8.96, 12.86, 8.33], "O100": [3.26, 7.48, 0.69], "O101": [3.62, 10.68, 2.88], "O103": [12.1, 6.86, 8.91], "Cl105": [0.1, 8.1, 11.36]}}]}